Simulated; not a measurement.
{"formula": "TaNbRu2Sb2", "space_group": "Pm", "property": "effective masses", "method": {"name": "r²SCAN without spin–orbit coupling or phonons, as the bare bands' conductivity masses, averaged over each edge's carriers at 300 K", "program": "The DFT code and BoltzTraP2 26.3.1", "known_error": "We have no test on the edges of a gap that may lie between d levels, whose masses depend strongly on the functional."}, "notes": ["A carrier's mass is the harmonic mean over directions.", "The distance to the next band is the least at one k-point, among the states within 0.1 eV of the edge.", "Coordinates of k are in the reciprocal axes of the conventional cell."], "caution": "Some of these results are doubtful; see the notes after them.", "structure": {"cell": {"a": 8.709, "b": 4.354, "c": 13.063, "beta": 109.47}, "sites": [["Ta", "1a", 0, 0, 0], ["Ta", "1a", 0.2499, 0, 0.5], ["Ta", "1a", 0.5, 0, 0.0001], ["Ta", "1b", 0.125, 0.5, 0.75], ["Nb", "1a", 0.7503, 0, 0.5003], ["Nb", "1b", 0.3749, 0.5, 0.2501], ["Nb", "1b", 0.6252, 0.5, 0.7503], ["Nb", "1b", 0.8751, 0.5, 0.25], ["Ru", "1a", 0.1876, 0, 0.8751], ["Ru", "1a", 0.437, 0, 0.3753], ["Ru", "1a", 0.6877, 0, 0.8756], ["Ru", "1a", 0.9383, 0, 0.3753], ["Ru", "1b", 0.0623, 0.5, 0.1245], ["Ru", "1b", 0.3118, 0.5, 0.625], ["Ru", "1b", 0.5622, 0.5, 0.1245], ["Ru", "1b", 0.8134, 0.5, 0.6255], ["Sb", "1a", 0.125, 0, 0.25], ["Sb", "1a", 0.3748, 0, 0.7501], ["Sb", "1a", 0.6249, 0, 0.25], ["Sb", "1a", 0.8754, 0, 0.7503], ["Sb", "1b", 0.0004, 0.5, 0.5002], ["Sb", "1b", 0.25, 0.5, -0.0001], ["Sb", "1b", 0.4998, 0.5, 0.5002], ["Sb", "1b", 0.75, 0.5, 0.0001]], "relaxed_in": "r²SCAN", "starting_structure": "a calculated one from the Open Quantum Materials Database"}, "values": {"electron_mass_mₑ": 0.34, "electron_masses_by_direction_mₑ": {"normal to the ab plane": 0.31, "along b": 0.36, "along a": 0.37}, "electron_density_of_states_mass_mₑ": 0.4, "effective_density_of_conduction_states_at_300_K_per_cm3": 6.5e+18, "conduction_bottom_at": "zone-boundary point k = (0, 0.5, 0.5)", "distance_to_the_next_conduction_band_eV": 0.06, "hole_mass_mₑ": 0.72, "hole_masses_by_direction_mₑ": {"normal to the ab plane": 0.71, "along b": 0.72, "along a": 0.72}, "hole_density_of_states_mass_mₑ": 1.9, "effective_density_of_valence_states_at_300_K_per_cm3": 6.8e+19, "valence_top_at": "zone-boundary point k = (0, 0, 0.5)", "distance_to_the_next_valence_band_eV": 0.0}, "ground_state": {"method": "r²SCAN", "program": "dft", "energy_above_hull_meV_per_atom": 0, "magnetic_order": "none"}, "notes_on_the_results": {"notes": ["The gap of these bands, 0.65 eV, is well under HSE06's with spin–orbit coupling, 1.09, but HSE06 can overstate the gaps of such compounds, so either may be the nearer.", "The remaining notes are on the crystal's structure and ground state.", "Without spin–orbit coupling, a narrow gap in r²SCAN of a compound of Sb, Te, Hg or Tl can be too wide as well as too narrow."]}, "run_times": {"this_property": ["r²SCAN single point with band energies, 6 runs (24 atoms, 48 k-points): from 45 s (bands at 39 k-points) to 6.1 min (bands at 320 k-points) on 16 vCPUs (Intel Xeon), summing to 20 min.", "BoltzTraP2, band interpolation and Boltzmann transport (24 atoms, 13 bands, 686 irreducible k-points): 31 s on 4 vCPUs (AMD EPYC).", "Together these used 5.4 vCPU-hours."]}}